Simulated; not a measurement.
{"formula": "Ti5Fe4Sb4", "space_group": "R3m", "property": "electric field gradients and quadrupole couplings", "method": {"name": "r²SCAN", "program": "dft", "known_error": "In our tests on 74 crystals, none a known magnet or with a U, 83 quadrupole couplings lay typically 10% from the measured ones, but small ones can be far off, and in four salts with nearly degenerate d orbitals Fe's Mössbauer splittings were mostly 1.6 to 3 times too large."}, "notes": ["The gradients are for atoms at rest. Vzz is the tensor's principal value of largest size. A coupling is the size of eQVzz/h, for the isotope's tabulated quadrupole moment Q (Stone, IAEA, INDC(NDS)-0833, 2021). A site's number counts its element's sites in the structure's order.", "Spin–orbit coupling is left out, which can move the gradients at and beside Sb. In our tests it moved some heavy elements' by next to nothing, and Bi's in Bi₂Se₃ by over half.", "The gradients are those of the magnetic state, whose order, uneven filling of the orbitals or slight distortion can give a site a gradient or an asymmetry that the structure's symmetry forbids. Where it makes a site's atoms differ, the largest is given. An NQR line leaves out the hyperfine field of that order, which would split it.", "The remaining notes are on the crystal's structure and ground state.", "r²SCAN puts the magnetic metals Cr, Fe and Co too low in energy beside many of their compounds, so one that has been made can seem unstable, most of all where that element is among its competing phases.", "r²SCAN can give a metal moments that are too large, or that the real one lacks, and can choose the wrong order."], "structure": {"cell": {"a": 4.27, "c": 41.728}, "sites": [["Ti", "3a", 0, 0, 0], ["Ti", "3a", 0, 0, 0.0675], ["Ti", "3a", 0, 0, 0.2556], ["Ti", "3a", 0, 0, 0.5063], ["Ti", "3a", 0, 0, 0.7587], ["Fe", "3a", 0, 0, 0.1931], ["Fe", "3a", 0, 0, 0.4391], ["Fe", "3a", 0, 0, 0.6923], ["Fe", "3a", 0, 0, 0.9422], ["Sb", "3a", 0, 0, 0.133], ["Sb", "3a", 0, 0, 0.3725], ["Sb", "3a", 0, 0, 0.6289], ["Sb", "3a", 0, 0, 0.8804]], "relaxed_in": "r²SCAN", "starting_structure": "a calculated one from the Materials Project"}, "values": {"sites": {"Ti1": {"Vzz_1e21_V_per_m2": -3.18, "asymmetry": 0.0, "isotope": "49Ti", "quadrupole_coupling_size_MHz": 19.0, "highest_NQR_line_MHz": 4.07}, "Ti2": {"Vzz_1e21_V_per_m2": 0.27, "asymmetry": 0.0, "isotope": "49Ti", "quadrupole_coupling_size_MHz": 1.62, "highest_NQR_line_MHz": 0.346}, "Ti3": {"Vzz_1e21_V_per_m2": 0.53, "asymmetry": 0.0, "isotope": "49Ti", "quadrupole_coupling_size_MHz": 3.18, "highest_NQR_line_MHz": 0.682}, "Ti4": {"Vzz_1e21_V_per_m2": 1.1, "asymmetry": 0.0, "isotope": "49Ti", "quadrupole_coupling_size_MHz": 6.55, "highest_NQR_line_MHz": 1.4}, "Ti5": {"Vzz_1e21_V_per_m2": 4.48, "asymmetry": 0.0, "isotope": "49Ti", "quadrupole_coupling_size_MHz": 26.8, "highest_NQR_line_MHz": 5.74}, "Fe1": {"Vzz_1e21_V_per_m2": 0.73, "asymmetry": 0.0}, "Fe2": {"Vzz_1e21_V_per_m2": 1.39, "asymmetry": 0.0}, "Fe3": {"Vzz_1e21_V_per_m2": -1.17, "asymmetry": 0.0}, "Fe4": {"Vzz_1e21_V_per_m2": -0.27, "asymmetry": 0.0}, "Sb1": {"Vzz_1e21_V_per_m2": -11.3, "asymmetry": 0.0, "Vzz_axis": "along c (along its bonds to Fe and Ti)", "isotope": "121Sb", "quadrupole_coupling_size_MHz": 149, "highest_NQR_line_MHz": 44.6}, "Sb2": {"Vzz_1e21_V_per_m2": 16.6, "asymmetry": 0.0, "Vzz_axis": "along c (towards a neighbouring Fe)", "isotope": "121Sb", "quadrupole_coupling_size_MHz": 218, "highest_NQR_line_MHz": 65.4}, "Sb3": {"Vzz_1e21_V_per_m2": 4.14, "asymmetry": 0.0, "Vzz_axis": "along c (towards a neighbouring Fe)", "isotope": "121Sb", "quadrupole_coupling_size_MHz": 54.3, "highest_NQR_line_MHz": 16.3}, "Sb4": {"Vzz_1e21_V_per_m2": -2.58, "asymmetry": 0.0, "Vzz_axis": "along c (towards a neighbouring Fe)", "isotope": "121Sb", "quadrupole_coupling_size_MHz": 33.9, "highest_NQR_line_MHz": 10.2}}}, "ground_state": {"method": "r²SCAN", "program": "dft", "energy_above_hull_meV_per_atom": 102, "magnetic_order": "antiferromagnetic"}, "notes_on_the_results": {"notes": ["By Löwdin's projections, Sb1's p orbital along the axis of Vzz holds 1.31 electrons, and the two across it 1.29 each on average; Sb2's p orbital along the axis of Vzz holds 1.19 electrons, and the two across it 1.28 each on average; Sb3's p orbital along the axis of Vzz holds 1.28 electrons, and the two across it 1.30 each on average. These counts move charge from anions to cations, so they compare only between sites with like neighbours, and to about 0.03 electron. In our tests an imbalance of under 0.2 electron followed the gradient poorly.", "At Ti1, Ti2, Ti3, Ti4, Ti5, Fe1, Fe2, Fe3 and Fe4, a coarser mesh of k-points may change the gradient by up to a quarter, or by 0.04 × 10²¹ V/m² where it is small."]}, "run_times": {"this_property": ["r²SCAN single point with electric field gradients, 2 runs (26 atoms, spin-polarised): 5.8 min (169 k-points) and 7.3 min (289 k-points) on 16 vCPUs (AMD EPYC).", "r²SCAN single point (26 atoms, 256 k-points, spin-polarised): 4.5 min on 32 vCPUs (AMD EPYC).", "Together these used 5.9 vCPU-hours."]}}